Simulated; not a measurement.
{"formula": "MnCu7", "space_group": "Fm-3m", "property": "phonon spectrum", "method": {"name": "harmonic phonons by finite displacements in r²SCAN", "program": "The DFT code for the forces and phonopy 4.13 for the interpolation, with our own scripts for the force constants and sums", "known_error": "In our tests on crystals that r²SCAN makes magnetic metals, the highest optical frequency at Γ, without any longitudinal shift, was typically 4% from the measured one and at worst 19% (12 crystals), but it gave a stable ferromagnet (hcp Co) a large imaginary mode in two programs."}, "notes": ["The force constants are from frozen waves at 4 distinct wavevectors, on a superlattice that is at least 10 Å across. One 10.5 Å across wasn't run, since it might have passed our limits on one calculation's memory, time or number of runs.", "Its magnetic state has less symmetry than its space group, as has any distortion that comes with it, which can split modes, and where it makes two kinds of one named point, the softer is listed.", "The electrons are smeared by 0.15 eV, which weakens any anomaly that comes from the Fermi surface.", "The sums over the modes are given whether or not the crystal survives to each temperature, and leave out anharmonicity, thermal expansion, the electrons' part and the spins' part.", "The k-points can move a metal's low modes far: in our tests a denser mesh raised one by half in one metal, and made a large imaginary one real in another.", "An instability that the Fermi surface causes between the calculated wavevectors could be missed, as could a weak one to a uniform strain.", "The Debye temperature is that of a Debye spectrum with the same mean frequency, and can lie far from the usual one, which rests on the sound waves.", "The dispersion's lines are in the reciprocal axes of the conventional cell, and run from Γ up to the wave that doubles the primitive cell. A point with * is interpolated, which is least sure for the lowest branches, and can make a real mode imaginary. The moments make some equivalent directions unlike. Each line is only one of those, and its indices don't say which.", "The remaining notes are on the crystal's structure and ground state.", "r²SCAN can give a metal moments that are too large, or that the real one lacks, and can choose the wrong order."], "caution": "The crystal's structure or ground state is in some doubt; see the notes after the results.", "structure": {"cell": {"a": 7.248}, "sites": [["Mn", "4a", 0, 0, 0], ["Cu", "4b", 0.5, 0.5, 0.5], ["Cu", "24d", 0, 0.25, 0.25]], "relaxed_in": "r²SCAN", "starting_structure": "an ordered model of a disordered alloy, made by putting other elements into a structure from the Materials Project or the Crystallography Open Database and relaxing it with the learned potential PET-OMat"}, "values": {"has_imaginary_modes": false, "highest_frequency_cm-1": 275, "optical_frequencies_at_gamma_cm-1": [102, 102, 105, 107, 107, 120, 122, 122, 170, 172, 172, 179, 180, 180, 234, 234, 234, 237, 274, 275, 275], "frequencies_at_zone_boundary_cm-1": {"L": [77, 80, 83, 85, 139, 144, 144, 147, 147, 158, 159, 162, 166, 169, 178, 178, 182, 219, 220, 220, 225, 227, 261, 264], "X": [105, 105, 107, 120, 122, 122, 132, 132, 158, 159, 168, 168, 170, 174, 178, 202, 202, 205, 205, 207, 213, 225, 252, 252]}, "dispersion_cm-1": {"(ζ, 0, 0)": {"ζ = 0": [0, 0, 0, 102, 102, 105, 107, 107, 120, 123, 123, 170, 172, 172, 179, 180, 180, 234, 234, 234, 237, 274, 275, 275], "ζ = 1/4*": [35, 37, 52, 106, 107, 109, 113, 113, 123, 126, 127, 170, 172, 173, 179, 179, 180, 231, 231, 232, 234, 271, 271, 272], "ζ = 1/2*": [68, 71, 99, 107, 112, 113, 122, 131, 140, 140, 141, 164, 167, 173, 177, 185, 185, 222, 224, 224, 225, 261, 264, 265], "ζ = 3/4*": [98, 100, 107, 115, 115, 121, 141, 147, 148, 151, 158, 162, 162, 175, 185, 194, 195, 206, 212, 212, 213, 244, 254, 256], "ζ = 1": [107, 111, 111, 120, 123, 125, 133, 134, 160, 161, 170, 171, 171, 174, 178, 201, 201, 203, 204, 206, 212, 225, 249, 251]}, "(ζ, ζ, 0)": {"ζ = 0": [0, 0, 0, 102, 102, 105, 107, 107, 120, 123, 123, 170, 172, 172, 179, 180, 180, 234, 234, 234, 237, 274, 275, 275], "ζ = 1/4*": [29, 49, 83, 107, 109, 112, 116, 120, 128, 131, 132, 168, 171, 175, 177, 179, 183, 228, 229, 230, 232, 266, 269, 272], "ζ = 1/2*": [57, 93, 114, 117, 117, 121, 137, 138, 148, 153, 161, 162, 167, 171, 172, 180, 202, 211, 215, 218, 220, 247, 255, 264], "ζ = 3/4*": [83, 116, 116, 121, 122, 126, 134, 138, 139, 153, 168, 169, 173, 188, 189, 193, 196, 199, 205, 208, 213, 238, 245, 256], "ζ = 1": [105, 105, 107, 120, 122, 122, 132, 132, 158, 159, 168, 168, 170, 174, 178, 202, 202, 205, 205, 207, 213, 225, 252, 252]}, "(ζ, ζ, ζ)": {"ζ = 0": [0, 0, 0, 102, 102, 105, 107, 107, 120, 123, 123, 170, 172, 172, 179, 180, 180, 234, 234, 234, 237, 274, 275, 275], "ζ = 1/8*": [23, 24, 54, 103, 106, 108, 110, 113, 123, 125, 125, 170, 171, 174, 178, 180, 180, 232, 232, 233, 235, 271, 273, 273], "ζ = 1/4*": [44, 46, 100, 103, 104, 118, 120, 130, 133, 135, 136, 166, 166, 174, 180, 181, 182, 224, 228, 228, 229, 262, 268, 270], "ζ = 3/8*": [63, 66, 92, 96, 131, 133, 137, 142, 149, 149, 157, 158, 159, 169, 180, 180, 187, 216, 223, 223, 223, 245, 264, 266], "ζ = 1/2": [77, 80, 83, 85, 139, 144, 144, 147, 147, 158, 159, 162, 166, 169, 178, 178, 182, 219, 220, 220, 225, 227, 261, 264]}}, "density_of_states": {"bin_width_cm-1": 20, "percent_of_modes": [0, 0, 1, 2, 5, 10, 14, 12, 16, 10, 12, 6, 7, 4]}, "mean_frequency_cm-1": 168, "mean_frequency_by_element_cm-1": {"Mn": 207, "Cu": 162}, "debye_temperature_of_the_mean_frequency_K": 322, "widest_gap_cm-1": 0, "zero_point_energy_meV_per_atom": 31.3, "vibrational_free_energy_meV_per_atom": {"50 K": 31, "100 K": 28, "200 K": 10, "298 K": -18, "600 K": -148, "1000 K": -381}, "vibrational_entropy_J_per_K_mol_atoms": {"50 K": 2.3, "100 K": 9.8, "200 K": 23.2, "298 K": 32.3, "600 K": 49.2, "1000 K": 61.8}, "isochoric_heat_capacity_J_per_K_mol_atoms": {"50 K": 6.1, "100 K": 15.7, "200 K": 21.9, "298 K": 23.5, "600 K": 24.6, "1000 K": 24.8}, "isochoric_specific_heat_at_298_K_J_per_g_K": 0.376, "mean_on_site_force_constant_N_per_m": {"Mn": 151, "Cu": 108}, "rms_displacement_along_one_axis_at_298_K_Å": {"Mn": 0.074, "Cu": 0.083}, "rms_displacement_along_one_axis_at_0_K_Å": {"Mn": 0.041, "Cu": 0.043}}, "ground_state": {"method": "r²SCAN", "program": "dft", "energy_above_hull_meV_per_atom": 37, "magnetic_order": "antiferromagnetic"}, "notes_on_the_results": {"notes": ["The zone's boundary is listed only where a wave doubles the cell. The softest mode there has 100% of its kinetic energy on Cu, and moves the atoms mostly across the wavevector. Cu moves furthest.", "The spectrum has no gap wider than 6 cm⁻¹.", "The forces are those of its calculated antiferromagnetic order at 0 K.", "The remaining notes are on the crystal's structure and ground state.", "In its magnetic order, a distortion strains the crystal by up to 0.5%, which is averaged out in the structure that is given."]}, "run_times": {"this_property": ["r²SCAN single point, 26 runs (spin-polarised): from 28 s (16 atoms, 500 k-points) to 10 min (32 atoms, 250 k-points) on 16 vCPUs (AMD EPYC), summing to 2.1 h.", "phonopy, phonon spectrum and thermal properties from given force constants (8 atoms): 1 s on 4 vCPUs (AMD EPYC).", "phonopy, phonon density of states from given force constants (8 atoms): 2 s on 4 vCPUs (AMD EPYC).", "phonopy, phonon dispersion from given force constants (8 atoms): 2 s on 4 vCPUs (AMD EPYC).", "Together these used 33 vCPU-hours."]}}